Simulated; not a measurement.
{"material": "amorphous Ta₀.₉Zr₀.₁O₂.₄₅ on GaN", "family": "amorphous insulators on GaN and silicon carbide", "design": {"channel": "GaN", "host": "Ta", "guest": "Zr", "share": 0.1, "nitrogen": 0}, "what": "one cell of amorphous Ta₀.₉Zr₀.₁O₂.₄₅", "formula": "Ta26Zr3O71", "method": "Quenched from the melt with the learned potential PET-MAD, which also gave the vibrations, and relaxed with its cell in r²SCAN (our DFT code). The gap with vibrations is from one snapshot, so its difference from the gap at rest is noisy. A gap is at Γ. It passes over one filled level for every 20 anions, and up to as many empty ones that are spread over fewer than ten atoms. The optical permittivity is from r²SCAN in VASP.", "check_against_measurements": {"summary": "Barriers for holes were compared with 18 photoemission values from three groups, mostly of simple oxides on GaN. A change of insulator within one group's values was 0.63 eV off, against 1.03 eV for predicting no change, but among the metal oxides alone it was hardly better than predicting no change. Barriers for electrons failed the same check (1.6 eV off, no better than no change), and oxynitrides, the interface's own dipole and the other properties are unchecked.", "properties": {"barrier for holes": {"bar": "missed, with an error in a change of 0.63 eV, where 0.5 was allowed and predicting no change gives 1.03", "least_change_taken_as_resolved": "0.65 eV"}}, "failed": {"barrier for electrons": "an error in a change of 1.63 eV, against a bar of 0.50 and 1.60 for predicting no change"}}, "known_limit": "Against 12 measured cases on GaN and SiC, ten of this method's conduction edges were within about 0.8 eV, as often high as low. MgO's was about 3 eV too low, and that of an oxide of Al and Ti 1.5 eV too high. So a change in the barrier for electrons between insulators was no better than predicting none.", "caveats": ["By our own rule, a cell is partly crystallised if its cations' strongest Bragg peak is over half a perfect crystal's. Glassy ones have 0.15 to 0.4 of it, and some lie between.", "The hybrid's gaps of these glasses can miss those of real films by about 2 eV either way. Silica's is 9.9 eV against a measured 8.9 (Afanas'ev and Stesmans, 2000), and MgO's barriers on GaN are 2.3 eV for holes and 0.1 for electrons, against a measured 1.2 and 2.8 (Supardan and colleagues, 2019)."], "quench_ps": 13.8, "partly_crystallised": false, "density_g_cm3": 6.613, "optical_permittivity_zz": 3.835, "gap_ev": {"r2scan": 4.034, "hse06": 5.122, "dielectric_dependent_pbe0": 5.994, "dielectric_dependent_pbe0_with_vibrations": 5.582}, "cations": {"Ta": {"anions_around": 5.462, "median_bond_angstrom": 1.94}, "Zr": {"anions_around": 6.333, "median_bond_angstrom": 2.145}}, "largest_force_left_ev_angstrom": 0.047, "structure_from_learned_potential": {"lattice_angstrom": [[11.524, 0.0, 0.0], [0.0, 11.524, 0.0], [0.0, 0.0, 11.524]], "sites_fractional": [["O", 0.3023, 0.7274, 0.8778], ["Ta", 0.0156, 0.6295, 0.4719], ["Ta", 0.5264, 0.0729, 0.8518], ["O", 0.6066, 0.7085, 0.3904], ["Ta", 0.9078, 0.1776, 0.3694], ["O", 0.9657, 0.9044, 0.6355], ["O", 0.9133, 0.5265, 0.8683], ["Ta", 0.3327, 0.7598, 0.2474], ["O", 0.4341, 0.2293, 0.8461], ["O", 0.3601, 0.3244, 0.6409], ["Ta", 0.1299, 0.8953, 0.5915], ["O", 0.6499, 0.1465, 0.9252], ["O", 0.8157, 0.1017, 0.2619], ["O", 0.9923, 0.9326, 0.9624], ["O", 0.5494, 0.1311, 0.6972], ["Ta", 0.7283, 0.7924, 0.4623], ["O", 0.686, 0.6117, 0.7778], ["O", 0.4636, 0.417, 0.2895], ["Ta", 0.6235, 0.4008, 0.1845], ["O", 0.5783, 0.5716, 0.1974], ["O", 0.7082, 0.832, 0.6169], ["Ta", 0.6623, 0.7922, 0.7783], ["O", 0.4474, 0.54, 0.5326], ["O", 0.7929, 0.416, 0.6826], ["O", 0.2962, 0.3961, 0.9307], ["O", 0.1986, 0.7104, 0.1752], ["O", 0.0511, 0.7546, 0.8192], ["O", 0.9815, 0.6808, 0.0703], ["O", 0.6788, 0.7965, 0.1307], ["Ta", 0.095, 0.04, 0.0331], ["O", 0.5789, 0.4177, 0.7742], ["O", 0.158, 0.572, 0.9674], ["O", 0.4475, 0.7808, 0.134], ["O", 0.9947, 0.4574, 0.1305], ["O", 0.8703, 0.0553, 0.8098], ["O", 0.5709, 0.7553, 0.9166], ["Zr", 0.2069, 0.0582, 0.3395], ["O", 0.2114, 0.2291, 0.2999], ["Ta", 0.3319, 0.2478, 0.977], ["O", 0.391, 0.6427, 0.3396], ["O", 0.2058, 0.0102, 0.5121], ["O", 0.3903, 0.971, 0.8161], ["O", 0.9675, 0.1516, 0.0201], ["Zr", 0.2869, 0.4812, 0.5941], ["Ta", 0.4854, 0.1174, 0.1744], ["O", 0.8677, 0.7197, 0.45], ["O", 0.6037, 0.3247, 0.5619], ["Ta", 0.3142, 0.563, 0.8906], ["Ta", 0.5393, 0.5566, 0.3875], ["O", 0.8889, 0.482, 0.4472], ["Ta", 0.9525, 0.904, 0.8021], ["O", 0.8746, 0.8491, 0.1932], ["O", 0.288, 0.8915, 0.3213], ["Ta", 0.7562, 0.4026, 0.5326], ["O", 0.777, 0.0245, 0.0523], ["O", 0.5845, 0.9936, 0.1972], ["Ta", 0.7504, 0.958, 0.1966], ["O", 0.3827, 0.0936, 0.291], ["O", 0.4368, 0.0945, 0.0146], ["O", 0.438, 0.58, 0.9946], ["O", 0.1251, 0.9639, 0.7635], ["O", 0.1947, 0.1665, 0.9734], ["Ta", 0.3004, 0.3642, 0.2826], ["Ta", 0.554, 0.5731, 0.6791], ["O", 0.0281, 0.0839, 0.4043], ["O", 0.8208, 0.2503, 0.4883], ["Ta", 0.2609, 0.8783, 0.8288], ["O", 0.9699, 0.6114, 0.6402], ["Ta", 0.8289, 0.703, 0.1217], ["Ta", 0.8236, 0.1432, 0.9378], ["O", 0.3732, 0.2737, 0.1332], ["Ta", 0.0325, 0.5975, 0.7864], ["Ta", 0.1068, 0.5799, 0.1217], ["Ta", 0.9113, 0.4571, 0.2713], ["O", 0.1784, 0.5227, 0.7504], ["O", 0.7852, 0.3764, 0.1998], ["O", 0.8208, 0.8074, 0.8269], ["O", 0.6614, 0.4451, 0.3654], ["Ta", 0.564, 0.6829, 0.0611], ["O", 0.6334, 0.4134, 0.0252], ["O", 0.0349, 0.5823, 0.3084], ["Zr", 0.7473, 0.4606, 0.8781], ["O", 0.3936, 0.5435, 0.7435], ["O", 0.6232, 0.9452, 0.8162], ["O", 0.5897, 0.2384, 0.2025], ["O", 0.1184, 0.0208, 0.1886], ["Ta", 0.5083, 0.2903, 0.6892], ["O", 0.0909, 0.777, 0.4804], ["O", 0.7301, 0.6171, 0.0127], ["O", 0.2825, 0.4031, 0.4354], ["O", 0.6562, 0.5559, 0.5452], ["O", 0.1502, 0.5555, 0.5196], ["O", 0.2478, 0.8138, 0.6668], ["O", 0.8178, 0.6019, 0.2419], ["O", 0.7334, 0.922, 0.3723], ["O", 0.2215, 0.4715, 0.1911], ["O", 0.5259, 0.7294, 0.6862], ["O", 0.9796, 0.3081, 0.311], ["O", 0.8141, 0.3021, 0.9018], ["O", 0.2153, 0.9352, 0.9764]]}, "structure_after_r2scan": {"lattice_angstrom": [[11.626, -0.057, -0.005], [-0.057, 11.658, -0.072], [-0.005, -0.072, 11.327]], "sites_fractional": [["O", 0.298, 0.7279, 0.883], ["Ta", 0.0168, 0.6282, 0.4729], ["Ta", 0.5262, 0.0734, 0.8454], ["O", 0.6099, 0.7089, 0.3916], ["Ta", 0.9117, 0.1801, 0.3718], ["O", 0.9656, 0.9013, 0.6372], ["O", 0.9115, 0.5243, 0.8696], ["Ta", 0.3321, 0.7596, 0.2524], ["O", 0.4366, 0.2309, 0.8427], ["O", 0.3598, 0.3279, 0.6371], ["Ta", 0.1295, 0.8935, 0.5937], ["O", 0.6517, 0.142, 0.9204], ["O", 0.8209, 0.0978, 0.2658], ["O", 0.9962, 0.9346, 0.9648], ["O", 0.5457, 0.1328, 0.6897], ["Ta", 0.734, 0.7905, 0.462], ["O", 0.6839, 0.6122, 0.7809], ["O", 0.4614, 0.4198, 0.2893], ["Ta", 0.6195, 0.4001, 0.1845], ["O", 0.5779, 0.5707, 0.1988], ["O", 0.7148, 0.8265, 0.6198], ["Ta", 0.6612, 0.7926, 0.7814], ["O", 0.4487, 0.5372, 0.5342], ["O", 0.7864, 0.4203, 0.6835], ["O", 0.3012, 0.3983, 0.9315], ["O", 0.2037, 0.7005, 0.1765], ["O", 0.0439, 0.7514, 0.8204], ["O", 0.9826, 0.6773, 0.0714], ["O", 0.6786, 0.7943, 0.1378], ["Ta", 0.0978, 0.0459, 0.0318], ["O", 0.5745, 0.418, 0.7724], ["O", 0.1532, 0.5688, 0.9647], ["O", 0.4475, 0.7796, 0.1395], ["O", 0.9903, 0.4546, 0.1241], ["O", 0.8716, 0.0523, 0.8085], ["O", 0.571, 0.7595, 0.9216], ["Zr", 0.2089, 0.0587, 0.3427], ["O", 0.2181, 0.2277, 0.3052], ["Ta", 0.3337, 0.25, 0.9734], ["O", 0.3936, 0.6466, 0.3454], ["O", 0.2061, 0.0085, 0.5166], ["O", 0.3902, 0.9699, 0.8136], ["O", 0.9695, 0.1531, 0.0167], ["Zr", 0.2858, 0.4846, 0.5943], ["Ta", 0.4872, 0.1168, 0.1725], ["O", 0.8704, 0.7168, 0.4486], ["O", 0.6034, 0.325, 0.5567], ["Ta", 0.312, 0.5646, 0.8933], ["Ta", 0.5404, 0.5595, 0.3889], ["O", 0.8874, 0.4818, 0.4451], ["Ta", 0.9502, 0.9005, 0.8055], ["O", 0.8754, 0.8507, 0.1864], ["O", 0.2825, 0.8917, 0.3216], ["Ta", 0.7533, 0.4038, 0.5294], ["O", 0.78, 0.0266, 0.0515], ["O", 0.5885, 0.9975, 0.1926], ["Ta", 0.7525, 0.9575, 0.1967], ["O", 0.3829, 0.0881, 0.2871], ["O", 0.4385, 0.0972, 0.0099], ["O", 0.437, 0.5844, 0.996], ["O", 0.1253, 0.9586, 0.767], ["O", 0.1971, 0.1688, 0.9668], ["Ta", 0.3002, 0.3642, 0.2801], ["Ta", 0.5532, 0.5731, 0.6819], ["O", 0.0332, 0.0938, 0.4117], ["O", 0.8231, 0.2561, 0.4889], ["Ta", 0.2626, 0.8775, 0.8324], ["O", 0.9736, 0.6025, 0.6409], ["Ta", 0.8304, 0.7025, 0.1187], ["Ta", 0.8249, 0.1433, 0.9357], ["O", 0.3747, 0.2719, 0.1329], ["Ta", 0.0335, 0.5946, 0.7923], ["Ta", 0.1038, 0.5756, 0.1245], ["Ta", 0.9081, 0.4545, 0.2673], ["O", 0.1789, 0.524, 0.7496], ["O", 0.7806, 0.3763, 0.1984], ["O", 0.817, 0.8103, 0.839], ["O", 0.6595, 0.4466, 0.365], ["Ta", 0.5644, 0.6846, 0.0659], ["O", 0.6299, 0.4117, 0.0226], ["O", 0.0347, 0.5782, 0.3058], ["Zr", 0.7467, 0.4589, 0.8759], ["O", 0.3925, 0.5473, 0.7454], ["O", 0.6182, 0.9443, 0.8081], ["O", 0.5875, 0.2398, 0.2065], ["O", 0.1169, 0.0294, 0.1901], ["Ta", 0.5056, 0.2912, 0.6838], ["O", 0.0886, 0.7763, 0.4795], ["O", 0.7271, 0.617, 0.0127], ["O", 0.278, 0.4093, 0.4331], ["O", 0.6553, 0.5573, 0.5455], ["O", 0.1556, 0.5644, 0.517], ["O", 0.246, 0.8115, 0.6677], ["O", 0.8202, 0.602, 0.2392], ["O", 0.7379, 0.9198, 0.3729], ["O", 0.2173, 0.4636, 0.1851], ["O", 0.5273, 0.7285, 0.6875], ["O", 0.9781, 0.3085, 0.3053], ["O", 0.811, 0.3008, 0.8996], ["O", 0.2174, 0.9388, 0.9808]]}, "run_times": ["r²SCAN and HSE06 on the channel's crystal in our DFT code (4 atoms): 11 s on 16 vCPUs (Intel Xeon).", "melt, quench and vibrations of the glass with PET-MAD, 6 runs (100 atoms): 765 to 1,054 s each on 4 vCPUs (Intel Xeon).", "r²SCAN relaxation of the glass in our DFT code, 6 runs (100 atoms): 142 to 385 s each on 16 vCPUs (AMD EPYC, Intel Xeon).", "levels of the glass in our DFT code, once with HSE06 and twice with dielectric-dependent PBE0, 6 runs (100 atoms): 244 to 753 s each on 16 vCPUs (AMD EPYC, Intel Xeon).", "melt and quench of the insulator on the channel with PET-MAD, 10 runs (277 atoms): 1,345 to 6,900 s each on 16 vCPUs (AMD EPYC).", "r²SCAN relaxation of the stack in our DFT code, 10 runs (367 atoms): 355 to 1,098 s each on 16 vCPUs (AMD EPYC, Intel Xeon)."]}